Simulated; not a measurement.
{"formula": "Li2PtF6", "space_group": "P4_2/mnm", "property": "dielectric response", "method": {"name": "r²SCAN perturbation theory, at 0 K", "program": "dft", "known_error": "In our tests against measurements, in r²SCAN, electronic permittivities under 5, in transition metals' compounds, were typically 10% off (4 crystals), and static ones under 20 were 4% off (85, mostly measured at room temperature)."}, "notes": ["The indices and the reflectance, at normal incidence, hold well below the gap and above the vibrations, and the polarisability is by Clausius and Mossotti's relation. A single permittivity is a mean over directions, and the single index and the reflectance follow from the mean electronic permittivity. The principal indices are listed lowest first, and the birefringence is their spread.", "Tensors have x along a and y in the plane of a and b, and a Born tensor is that of the atom at its site's listed position, with a row for each direction of the field. An element's sites are numbered in the structure's order.", "The listed frequencies are harmonic, at Γ and transverse, with each degenerate set given once. Stability away from Γ wasn't calculated.", "The values leave out spin–orbit coupling.", "The remaining notes are on the crystal's structure and ground state.", "In our tests on compounds of Rh, Ir, Pd, Pt or Au with oxygen or a halogen, the gap in r²SCAN was typically 30 to 50% narrower than HSE06's, which may itself be too wide.", "With spin–orbit coupling a gap in r²SCAN is usually too narrow, so it needn't be nearer the real one than the gap without."], "structure": {"cell": {"a": 4.625, "c": 9.115}, "sites": [["Li", "4e", 0, 0, 0.3366], ["Pt", "2a", 0, 0, 0], ["F", "4f", 0.2973, 0.2973, 0], ["F", "8j", 0.3063, 0.3063, 0.3379]], "relaxed_in": "r²SCAN", "starting_structure": "a measured one from the Crystallography Open Database"}, "values": {"static_permittivity": 5.65, "electronic_permittivity": 2.57, "ionic_permittivity": 3.08, "refractive_index": 1.6, "principal_refractive_indices": [1.583, 1.583, 1.641], "birefringence": 0.058, "reflectance_below_the_gap": 0.054, "electronic_polarisability_Å3_per_formula_unit": 7.99, "static_permittivity_tensor": [[5.83, 0, 0], [0, 5.83, 0], [0, 0, 5.29]], "electronic_permittivity_tensor": [[2.51, 0, 0], [0, 2.51, 0], [0, 0, 2.69]], "born_charges_e": [{"site": "Li", "mean": 1.2, "tensor": [[1.18, 0.1, 0], [0.1, 1.18, 0], [0, 0, 1.23]]}, {"site": "Pt", "mean": 3.1, "tensor": [[2.96, 0.27, 0], [0.27, 2.96, 0], [0, 0, 3.38]]}, {"site": "F1", "mean": -0.94, "tensor": [[-1.16, -0.69, 0], [-0.69, -1.16, 0], [0, 0, -0.5]]}, {"site": "F2", "mean": -0.91, "tensor": [[-0.75, -0.3, -0.38], [-0.3, -0.75, -0.38], [-0.38, -0.38, -1.21]]}], "infrared_active_frequencies_cm-1": [70, 238, 261, 266, 290, 316, 334, 357, 382, 547, 558, 568], "permittivity_that_each_adds": [0.04, 0.07, 0.13, 0.78, 0.08, 0.27, 0.53, 0.0, 0.61, 0.32, 0.17, 0.07], "other_optical_frequencies_cm-1": [49, 96, 103, 145, 172, 218, 223, 233, 233, 256, 265, 284, 289, 290, 324, 346, 383, 416, 498, 573, 585, 588, 606, 610, 629], "highest_polar_longitudinal_frequency_cm-1": 641}, "measured": ["Measured: refractive index 1.566 (single crystal, least principal value).", "Measured: refractive index 1.61 (single crystal, middle principal value)."], "ground_state": {"method": "r²SCAN", "program": "dft", "energy_above_hull_meV_per_atom": 0, "magnetic_order": "none"}, "notes_on_the_results": {"notes": ["Of the 3.08 that the ions add to the mean permittivity, 0.78 comes from the vibration at 266 cm⁻¹ (kinetic energy 60% F and 38% Li), 0.61 from that at 382 cm⁻¹ (71% Li and 28% F) and 0.53 from that at 334 cm⁻¹ (74% Li and 26% F). The lowest vibration that adds 0.1 or more is at 261 cm⁻¹ (81% F and 13% Pt), and adds 0.13. The polar vibrations' mean frequency, weighted by what each adds and taken over inverse squares, is 326 cm⁻¹. That leaves out those under 238 cm⁻¹, which together add only 0.04.", "The lowest optical vibration's kinetic energy is 100% F, and the highest one's 77% F and 19% Pt.", "The structure's symmetry forbids piezoelectricity."]}, "run_times": {"this_property": ["r²SCAN DFPT Γ-point phonons, permittivity and Born charges with their ground state (18 atoms, 75 k-points, further k-points of its own for the field's response): 31 s on 16 vCPUs (AMD EPYC)."]}}